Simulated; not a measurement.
{"formula": "Ba2TeSe", "space_group": "Pmmn", "property": "effective masses", "method": {"name": "r²SCAN+rVV10 without spin–orbit coupling or phonons, as the bare bands' conductivity masses, averaged over each edge's carriers at 300 K", "program": "The DFT code and BoltzTraP2 26.3.1", "known_error": "In our tests against HSE06 with spin–orbit coupling, r²SCAN's mean masses were 8% off for the electrons of 12 semiconductors and 13% off for the holes of nine, which were mostly too light."}, "notes": ["A carrier's mass is the harmonic mean over directions.", "The distance to the next band is the least at one k-point, among the states within 0.1 eV of the edge.", "Spin–orbit coupling on its heavy atoms can change the masses markedly.", "Coordinates of k are in the reciprocal axes of the conventional cell.", "The remaining notes are on the crystal's structure and ground state.", "The gap in r²SCAN+rVV10 is typically 20 to 30% too narrow, by our tests.", "With spin–orbit coupling a gap in r²SCAN+rVV10 is usually too narrow, so it needn't be nearer the real one than the gap without."], "values": {"electron_mass_mₑ": 0.41, "electron_masses_by_direction_mₑ": {"along b": 0.36, "along a": 0.42, "along c": 0.46}, "electron_density_of_states_mass_mₑ": 0.89, "effective_density_of_conduction_states_at_300_K_per_cm3": 2.1e+19, "conduction_bottom_at": "zone-boundary point k = (0.5, 0, 0)", "distance_to_the_next_conduction_band_eV": 0.0, "hole_mass_mₑ": 0.72, "hole_masses_by_direction_mₑ": {"along b": 0.56, "along a": 0.67, "along c": 1.1}, "hole_density_of_states_mass_mₑ": 1.0, "effective_density_of_valence_states_at_300_K_per_cm3": 2.7e+19, "valence_top_at": "Γ", "distance_to_the_next_valence_band_eV": 0.0}, "structure": {"origin_choice": 2, "cell": {"a": 4.797, "b": 6.838, "c": 9.653}, "sites": [["Ba", "2a", 0.25, 0.25, 0.1131], ["Ba", "2a", 0.25, 0.25, 0.6384], ["Te", "2b", 0.25, 0.75, 0.6262], ["Se", "2b", 0.25, 0.75, 0.1215]], "relaxed_in": "r²SCAN+rVV10", "starting_structure": "a calculated one from the Open Quantum Materials Database"}, "ground_state": {"method": "r²SCAN+rVV10", "program": "dft", "energy_above_hull_meV_per_atom": 16, "magnetic_order": "none"}, "notes_on_the_results": {"notes": ["Two bands meet at the conduction bottom, to within 5 meV."]}, "run_times": {"this_property": ["r²SCAN+rVV10 single point with band energies, 2 runs (8 atoms, 36 k-points): 12 s (bands at 1 k-point) and 32 s (bands at 42 k-points) on 4 vCPUs (Intel Xeon).", "r²SCAN+rVV10 single point with band energies, 5 runs (8 atoms, 36 k-points): from 8 s to 21 s (both of those: bands at 320 k-points) on 16 vCPUs, summing to 76 s.", "BoltzTraP2, band interpolation and Boltzmann transport (8 atoms, 7 bands, 694 irreducible k-points): 15 s on 4 vCPUs (AMD EPYC).", "Together these used 24 vCPU-minutes."]}}